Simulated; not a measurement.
{"property": "core-level binding energies and their shifts (XPS)", "molecule": "Sn(dmamp)2", "molecule_name": "bis(1-dimethylamino-2-methyl-2-propoxo)tin", "structure_from": "One conformer of a single free molecule, which r²SCAN+rVV10 in our DFT code relaxed from the learned potential OrbMol's. Some such vapours are largely dimers, and some of these compounds may never have been made.", "series": ["Core levels of compounds of Sn, as free molecules, changing the ligands", "Core levels of the compounds M(dmamp)2, as free molecules, changing the central atom M"], "definition": "A binding energy is the energy that takes one electron out of that atom's core shell, with the other electrons relaxed and the nuclei held, as in the main line of an X-ray photoelectron spectrum (XPS). It counts from the vacuum level. A shift is this line less the other, so that a positive one is a higher binding energy. Its initial-state part is the change in the depth of the shell's Kohn–Sham level without a hole, and its final-state part is the rest, which is negative where the hole is better screened. Satellites, multiplets and vibrations are left out.", "method": "Plane-wave PAW DFT in VASP 6.6.1, in r²SCAN, HSE06, RPBE and PBEsol, all on that one structure, with a cutoff of 450 eV, real-space projectors, Gaussian smearing of 0.05 eV and a cube 19 Å wide, with the Coulomb kernel cut off. The PAW files are Sn_d, O, C, N_GW and H. Each energy is the difference of two self-consistent total energies, with and without the hole (ΔSCF). The hole is spherical and has no spin, and the rest of the core is frozen. The runs have no spin. The electron leaves the molecule. With a hole the bands' fillings are held, with few or no empty bands, so VASP's warnings of too few bands and of their order are expected. The energy is minimised until a step gains under 3 meV, or for at most 40 steps (twice, if those still gain over 30), in PBEsol from the ground state's orbitals, and then in each other functional from the last one's. That aims at the state which grows out of the ground state, though where the hole pulls an empty level down, electrons can drift into it. Charges are Bader's, from critic2, and count the hole's own. They're only a rough guide to a shift, since a hole makes its atom's basin swell, and the border between two atoms of one element moves easily.", "scale": "The calculation gives only differences, so each functional is made to match one measured line of each element, which no shift depends on: Sn 3d5/2 at 484.9 eV from the Fermi level in white tin (as given by the X-Ray Data Booklet), with HSE06 made to match r²SCAN on SnMe4 gas instead; O 1s at 539.9 eV in H2O gas (as given by Ozaki et al., 2016); C 1s at 290.84 eV in CH4 gas (as given by Wang and Chong, 2025); N 1s at 405.52 eV in NH3 gas (as given by Jana and Herbert, 2023). ", "known_errors": "Our lab check was on free molecules. r²SCAN missed 90 measured shifts between two gases or two atoms of one by 0.14 eV on average, or 7% of their mean size (HSE06 by 0.16 eV, RPBE by 0.21 eV and PBEsol by 0.17 eV), and by 0.8 at most, and had the right sign in 86 of the 86 of 0.2 eV or more. That met our own marks. The scale of Sn is set in a metallic crystal, and carries over to other materials less well. On such scales r²SCAN's binding energies of gases were off from measurements by -0.1 to +0.1 eV for Sn, -1.2 to -0.3 eV for Ti, -1.1 to -0.3 eV for Cr, +0.3 to +0.4 eV for Fe and +0.2 to +0.9 eV for Co (at most 0.3%), and no other element was tested. A distance between such a line and another element's has that error too, and shifts between like compounds should be surer. On the molecules by which we chose the PAW files, r²SCAN's shifts differed on average from those of all-electron PySCF, whose whole core relaxes, by 0.03 eV for Sn (1%; 5 molecules; 0.17 eV in the final-state part alone), 0.03 eV for O (2%; 8 molecules; 0.05 eV in the final-state part alone), 0.05 eV for C (1%; 10 molecules; 0.03 eV in the final-state part alone) and 0.04 eV for N (1%; 8 molecules; 0.02 eV in the final-state part alone). A line also depends on its structure: bonds 0.02 Å shorter moved one molecule's Hf 4f by 0.22 eV.", "lines": [{"line": "Sn 3d5/2", "atom": "Sn1", "which_is": "Sn bonded to 2 O and 2 N", "atoms_like_it_with_itself": 1, "bond_lengths_ang": {"O": [2.05, 2.06], "N": [2.52, 2.54]}, "binding_energy_eV": {"r²SCAN": 490.7, "HSE06": 490.8, "RPBE": 490.51, "PBEsol": 490.55}, "shifts": [{"from": "free SnMe4's Sn bonded to 4 C", "eV": {"r²SCAN": -0.58, "HSE06": -0.48, "RPBE": -0.62, "PBEsol": -0.63}, "initial-state_part_in_r²SCAN_eV": -0.43, "final-state_part_in_r²SCAN_eV": -0.15}], "in_r²SCAN": {"bader_charge_without_and_with_the_hole_e": [1.25, 1.68]}}, {"line": "O 1s", "atom": "O2", "which_is": "O bonded to C and Sn", "atoms_like_it_with_itself": 2, "bond_lengths_ang": {"C": [1.4], "Sn": [2.05]}, "binding_energy_eV": {"r²SCAN": 535.19, "HSE06": 535.14, "RPBE": 535.08, "PBEsol": 535.34}, "shifts": [{"from": "free H2O's O bonded to 2 H", "eV": {"r²SCAN": -4.71, "HSE06": -4.76, "RPBE": -4.82, "PBEsol": -4.56}, "initial-state_part_in_r²SCAN_eV": -1.9, "final-state_part_in_r²SCAN_eV": -2.81}], "in_r²SCAN": {"bader_charge_without_and_with_the_hole_e": [-1.22, -0.72], "range_of_the_like_atoms'_initial-state_shifts_from_this_one_eV": [0.0, 0.06]}}, {"line": "C 1s", "atom": "C3", "which_is": "C bonded to O and 3 C", "atoms_like_it_with_itself": 2, "bond_lengths_ang": {"O": [1.4], "C": [1.53, 1.53, 1.54]}, "binding_energy_eV": {"r²SCAN": 291.16, "HSE06": 291.22, "RPBE": 291.05, "PBEsol": 291.26}, "shifts": [{"from": "free CH4's C bonded to 4 H", "eV": {"r²SCAN": 0.32, "HSE06": 0.38, "RPBE": 0.21, "PBEsol": 0.42}, "initial-state_part_in_r²SCAN_eV": 1.72, "final-state_part_in_r²SCAN_eV": -1.4}], "in_r²SCAN": {"bader_charge_without_and_with_the_hole_e": [0.63, -0.49], "range_of_the_like_atoms'_initial-state_shifts_from_this_one_eV": [0.0, 0.1]}}, {"line": "C 1s", "atom": "C4", "which_is": "C bonded to 3 H and C", "atoms_like_it_with_itself": 4, "bond_lengths_ang": {"H": [1.09, 1.09, 1.09], "C": [1.53]}, "binding_energy_eV": {"r²SCAN": 289.72, "HSE06": 289.73, "RPBE": 289.67, "PBEsol": 289.76}, "shifts": [{"from": "free CH4's C bonded to 4 H", "eV": {"r²SCAN": -1.12, "HSE06": -1.11, "RPBE": -1.17, "PBEsol": -1.07}, "initial-state_part_in_r²SCAN_eV": -0.17, "final-state_part_in_r²SCAN_eV": -0.95}], "in_r²SCAN": {"bader_charge_without_and_with_the_hole_e": [0.03, -1.07], "range_of_the_like_atoms'_initial-state_shifts_from_this_one_eV": [-0.13, 0.17]}}, {"line": "C 1s", "atom": "C5", "which_is": "C bonded to 2 H, N and C", "atoms_like_it_with_itself": 2, "bond_lengths_ang": {"H": [1.09, 1.1], "N": [1.47], "C": [1.55]}, "binding_energy_eV": {"r²SCAN": 290.7, "HSE06": 290.75, "RPBE": 290.63, "PBEsol": 290.75}, "shifts": [{"from": "free CH4's C bonded to 4 H", "eV": {"r²SCAN": -0.14, "HSE06": -0.09, "RPBE": -0.21, "PBEsol": -0.09}, "initial-state_part_in_r²SCAN_eV": 1.15, "final-state_part_in_r²SCAN_eV": -1.29}], "in_r²SCAN": {"bader_charge_without_and_with_the_hole_e": [0.39, -0.75]}}, {"line": "N 1s", "atom": "N6", "which_is": "N bonded to 3 C and Sn", "atoms_like_it_with_itself": 2, "bond_lengths_ang": {"C": [1.46, 1.47, 1.47], "Sn": [2.54]}, "binding_energy_eV": {"r²SCAN": 404.82, "HSE06": 404.88, "RPBE": 404.77, "PBEsol": 404.97}, "shifts": [{"from": "free NH3's N bonded to 3 H", "eV": {"r²SCAN": -0.7, "HSE06": -0.64, "RPBE": -0.75, "PBEsol": -0.55}, "initial-state_part_in_r²SCAN_eV": 1.36, "final-state_part_in_r²SCAN_eV": -2.06}], "in_r²SCAN": {"bader_charge_without_and_with_the_hole_e": [-1.15, -1.15], "range_of_the_like_atoms'_initial-state_shifts_from_this_one_eV": [0.0, 0.05]}}, {"line": "C 1s", "atom": "C7", "which_is": "C bonded to 3 H and N", "atoms_like_it_with_itself": 4, "bond_lengths_ang": {"H": [1.08, 1.09, 1.1], "N": [1.47]}, "binding_energy_eV": {"r²SCAN": 290.94, "HSE06": 290.95, "RPBE": 290.86, "PBEsol": 290.93}, "shifts": [{"from": "free CH4's C bonded to 4 H", "eV": {"r²SCAN": 0.1, "HSE06": 0.11, "RPBE": 0.02, "PBEsol": 0.09}, "initial-state_part_in_r²SCAN_eV": 1.03, "final-state_part_in_r²SCAN_eV": -0.93}], "in_r²SCAN": {"bader_charge_without_and_with_the_hole_e": [0.26, -0.77], "range_of_the_like_atoms'_initial-state_shifts_from_this_one_eV": [-0.02, 0.32]}}], "agreement_of_the_functionals": {"shifts_whose_sign_they_agree_on": 5, "shifts_whose_sign_they_disagree_on": 0, "other_shifts_within_0.1_eV_of_zero_in_one_or_more": 2, "their_mean_span": "0.16 eV, or 15% of the shifts' mean size"}, "structure": {"about": "In Å. The atoms with lines are numbered.", "atoms": ["Sn1 0.00 0.00 0.00", "O2 -0.59 1.96 0.20", "C3 -0.96 2.48 1.45", "C4 -1.89 3.67 1.22", "C5 2.90 1.21 -0.51", "N6 1.81 1.00 -1.48", "C7 -0.28 -0.12 3.40", "C 0.28 2.96 2.22", "C -1.78 1.41 2.22", "N -1.15 0.08 2.24", "C -2.18 -0.97 2.23", "H -2.76 3.36 0.64", "H -2.23 4.11 2.16", "H -1.36 4.44 0.66", "H 0.72 3.80 1.67", "H 1.03 2.17 2.26", "H 0.04 3.29 3.23", "H -2.00 1.74 3.24", "H -2.73 1.31 1.69", "H 0.22 -1.08 3.31", "H -0.87 -0.11 4.33", "H 0.48 0.65 3.44", "H -2.78 -0.89 1.32", "H -2.83 -0.90 3.10", "H -1.69 -1.95 2.23", "O 1.66 0.09 1.22", "C 2.93 0.17 0.63", "C 3.40 -1.22 0.20", "C 3.91 0.71 1.68", "C 2.17 0.10 -2.57", "C 1.37 2.28 -2.05", "H 3.56 -1.83 1.09", "H 2.64 -1.73 -0.40", "H 4.33 -1.19 -0.37", "H 3.59 1.69 2.03", "H 4.93 0.78 1.29", "H 3.92 0.03 2.54", "H 2.72 2.18 -0.04", "H 3.87 1.26 -1.03", "H 1.31 -0.07 -3.21", "H 2.98 0.53 -3.18", "H 2.51 -0.86 -2.18", "H 0.55 2.10 -2.75", "H 2.19 2.77 -2.59", "H 1.00 2.92 -1.25"]}, "run_times": ["the ground state of a molecule in VASP, in PBEsol and then RPBE and then r²SCAN and then HSE06 (45 atoms): 388 s on 16 vCPUs (AMD EPYC).", "a core hole of a molecule in VASP, in PBEsol and then RPBE and then r²SCAN and then HSE06, 7 runs (45 atoms): 308 to 578 s each on 16 vCPUs (AMD EPYC, Intel Xeon)."]}